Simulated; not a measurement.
{"formula": "MnWO4", "space_group": "P2_1/c", "property": "magnetic ground state among collinear orders", "method": {"name": "r²SCAN+U (U = 1.7 eV on Mn and 3 eV on W)", "program": "dft", "known_error": "On oxides and halides with a U in our tests, it told rightly whether a magnet has a net moment or is an antiferromagnet in 158 of 184, missed measured ordered moments by 0.3 μB on average, and gave an order to 10 of 11 that really have none. Its competing phases and elements may have used any of our builds. Put on one zero, their energies agreed within 0.13 meV per atom in nine of ten, but about one magnetic run in fifty ended in another state."}, "notes": ["The moments are spins alone, and a site's is that within a sphere whose radius is about 0.4 of its atom's shortest bond.", "The values with spin–orbit coupling rest on a further run, with no atom moved and the spins started along c. All the others leave it out.", "In our tests on oxides of divalent Mn or Ni, the gap in r²SCAN with a U was mostly too narrow, by up to 1.8 eV."], "caution": "Some of these results are doubtful; see the notes after them.", "structure": {"cell": {"a": 5.669, "b": 4.76, "c": 5.571, "beta": 111.44}, "sites": [["Mn", "2a", 0, 0, 0], ["W", "2d", 0.5, 0, 0.5], ["O", "4e", 0.1851, 0.1755, 0.3834], ["O", "4e", 0.3751, 0.7234, 0.6866]], "relaxed_in": "r²SCAN+U (U = 1.7 eV on Mn and 3 eV on W)", "starting_structure": "a calculated one from the Alexandria database"}, "values": {"magnetic_order": "antiferromagnetic", "kind_of_order_is_decided_in_this_method": false, "net_moment_μB_per_formula_unit": 0.0, "site_moments_μB": {"Mn": [4.15, -4.15]}, "with_spin_orbit": {"sizes_of_spin_moments_μB": {"Mn": 4.15}}, "without_it_on_the_same_k_points": {"sizes_of_spin_moments_μB": {"Mn": 4.15}}, "list_of_orders": [{"order": "parallel spins", "energy_meV_per_magnetic_atom": 0}, {"order": "the ground state's order (spins opposed in all of the Mn–Mn pairs at 3.66 Å, none at 4.75 Å and all at 5.66 Å)", "energy_meV_per_magnetic_atom": 0.1}, {"order": "spins opposed in half of the Mn–Mn pairs at 3.66 Å, none at 4.75 Å and all at 5.66 Å", "energy_meV_per_magnetic_atom": 3.5}, {"order": "spins opposed in half of the Mn–Mn pairs at 3.66 Å, all at 4.75 Å and all at 5.66 Å", "energy_meV_per_magnetic_atom": 4.7}]}, "ground_state": {"method": "r²SCAN+U", "program": "dft", "energy_above_hull_meV_per_atom": 95}, "notes_on_the_results": {"notes": ["By their coarse meshes of k-points, the list's energies can be several meV off.", "The crystal lies 95 meV per atom above another structure of this formula, a measured one (COD 9013908) in space group P2/c.", "The magnetic order is undecided, since the lowest states are too close to rank with confidence. One of them has a net moment of 5.0 μB per formula unit, and the values are for another. Spins are opposed in all of the Mn–Mn pairs at 3.66 Å and in none at 4.76 Å. The spins form alternating (1 0 −2) layers, 2.8 Å apart.", "This is the lowest state found from ten collinear starts. The list's distances and energies, per Mn, are from rougher runs with fewer k-points, on the structure relaxed from parallel spins. With the two compared states relaxed and with the full k-points, this state lies 0.7 meV per Mn below parallel spins. The gap depends on the order: in r²SCAN+U and on the same k-points, another state, with a net moment of 5.0 μB per formula unit, has no gap. The list leaves out further states, from +4.8 up. In the list, the states at 0 and +4.7 are metals.", "The electrons with a U may settle in several states, and this is the lowest that a search found in this cell."]}}